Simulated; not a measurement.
{"material": "amorphous Ca₀.₇Be₀.₃O₁ on GaN", "family": "amorphous insulators on GaN and silicon carbide", "design": {"channel": "GaN", "host": "Ca", "guest": "Be", "share": 0.3, "nitrogen": 0}, "what": "one periodic stack of amorphous Ca₀.₇Be₀.₃O₁ and GaN(0001), with two interfaces", "formula": "Be19Ca44Ga120H18N120O72", "method": "Quenched from the melt with the learned potential PET-MAD, and partly relaxed in r²SCAN with the channel's inner planes held. The barriers use this stack's line-up, HSE06 edges for the channel, and dielectric-dependent PBE0 edges for the vibrating glass. The channel is two mirrored halves, whose backs are capped with hydrogen and face each other across a gap.", "check_against_measurements": {"summary": "Barriers for holes were compared with 18 photoemission values from three groups, mostly of simple oxides on GaN. A change of insulator within one group's values was 0.63 eV off, against 1.03 eV for predicting no change, but among the metal oxides alone it was hardly better than predicting no change. Barriers for electrons failed the same check (1.6 eV off, no better than no change), and oxynitrides, the interface's own dipole and the other properties are unchecked.", "properties": {"barrier for holes": {"bar": "missed, with an error in a change of 0.63 eV, where 0.5 was allowed and predicting no change gives 1.03", "least_change_taken_as_resolved": "0.65 eV"}}, "failed": {"barrier for electrons": "an error in a change of 1.63 eV, against a bar of 0.50 and 1.60 for predicting no change"}}, "known_limit": "Against 12 measured cases on GaN and SiC, ten of this method's conduction edges were within about 0.8 eV, as often high as low. MgO's was about 3 eV too low, and that of an oxide of Al and Ti 1.5 eV too high. So a change in the barrier for electrons between insulators was no better than predicting none.", "caveats": ["By our own rule, a cell is partly crystallised if its cations' strongest Bragg peak is over half a perfect crystal's. Glassy ones have 0.15 to 0.4 of it, and some lie between.", "The hybrid's gaps of these glasses can miss those of real films by about 2 eV either way. Silica's is 9.9 eV against a measured 8.9 (Afanas'ev and Stesmans, 2000), and MgO's barriers on GaN are 2.3 eV for holes and 0.1 for electrons, against a measured 1.2 and 2.8 (Supardan and colleagues, 2019)."], "quench_ps": 13.8, "partly_crystallised": false, "strongest_bragg_peak_of_the_cations": 0.161, "barriers_ev": {"electrons": 1.681, "holes": 0.588}, "r2scan_gap_at_one_k_point_ev": 1.707, "largest_force_left_ev_angstrom": 0.192, "structure_from_learned_potential": {"lattice_angstrom": [[9.567, 5.524, 0.0], [-9.567, 5.524, 0.0], [0.0, 0.0, 49.177]], "sites_fractional": [["Ga", 0.0032, 0.5002, 0.5694], ["Ga", 0.1743, 0.8318, 0.569], ["Ga", 0.0005, 0.9996, 0.5716], ["Ga", 0.1714, 0.3315, 0.573], ["Ga", 0.3334, 0.664, 0.565], ["Ga", 0.3326, 0.1584, 0.5727], ["Ga", 0.4993, 0.4957, 0.5738], ["Ga", 0.668, 0.8321, 0.5721], ["Ga", 0.5015, 0.0006, 0.5681], ["Ga", 0.6678, 0.3334, 0.5698], ["Ga", 0.8366, 0.6669, 0.5704], ["Ga", 0.8349, 0.1655, 0.57], ["N", 0.1686, 0.6642, 0.5556], ["N", 0.3359, 0.9995, 0.5561], ["N", 0.1702, 0.1659, 0.5585], ["N", 0.3356, 0.498, 0.5582], ["N", 0.5007, 0.8317, 0.5575], ["N", 0.4977, 0.3295, 0.5589], ["N", 0.6654, 0.6634, 0.5586], ["N", 0.8329, 0.9981, 0.5577], ["N", 0.6697, 0.1671, 0.5564], ["N", 0.8348, 0.4986, 0.5572], ["N", 0.0055, 0.8338, 0.5578], ["N", 0.0039, 0.3314, 0.5583], ["Ga", 0.166, 0.6666, 0.5163], ["Ga", 0.3334, 0.0009, 0.5171], ["Ga", 0.1673, 0.1663, 0.5186], ["Ga", 0.3337, 0.4977, 0.5177], ["Ga", 0.5016, 0.8342, 0.5171], ["Ga", 0.4991, 0.3325, 0.5186], ["Ga", 0.666, 0.6658, 0.5186], ["Ga", 0.8335, 0.9997, 0.518], ["Ga", 0.6677, 0.1675, 0.5172], ["Ga", 0.8332, 0.4999, 0.5176], ["Ga", 0.0004, 0.8338, 0.518], ["Ga", 0.0009, 0.3327, 0.5182], ["N", 0.0, 0.5, 0.5047], ["N", 0.1667, 0.8333, 0.5047], ["N", 0.0, 0.0, 0.5047], ["N", 0.1667, 0.3333, 0.5047], ["N", 0.3333, 0.6667, 0.5047], ["N", 0.3333, 0.1667, 0.5047], ["N", 0.5, 0.5, 0.5047], ["N", 0.6667, 0.8333, 0.5047], ["N", 0.5, 0.0, 0.5047], ["N", 0.6667, 0.3333, 0.5047], ["N", 0.8333, 0.6667, 0.5047], ["N", 0.8333, 0.1667, 0.5047], ["Ga", 0.0, 0.5, 0.4649], ["Ga", 0.1667, 0.8333, 0.4649], ["Ga", 0.0, 0.0, 0.4649], ["Ga", 0.1667, 0.3333, 0.4649], ["Ga", 0.3333, 0.6667, 0.4649], ["Ga", 0.3333, 0.1667, 0.4649], ["Ga", 0.5, 0.5, 0.4649], ["Ga", 0.6667, 0.8333, 0.4649], ["Ga", 0.5, 0.0, 0.4649], ["Ga", 0.6667, 0.3333, 0.4649], ["Ga", 0.8333, 0.6667, 0.4649], ["Ga", 0.8333, 0.1667, 0.4649], ["N", 0.1667, 0.6667, 0.4519], ["N", 0.3333, 1.0, 0.4519], ["N", 0.1667, 0.1667, 0.4519], ["N", 0.3333, 0.5, 0.4519], ["N", 0.5, 0.8333, 0.4519], ["N", 0.5, 0.3333, 0.4519], ["N", 0.6667, 0.6667, 0.4519], ["N", 0.8333, 1.0, 0.4519], ["N", 0.6667, 0.1667, 0.4519], ["N", 0.8333, 0.5, 0.4519], ["N", 0.0, 0.8333, 0.4519], ["N", 1.0, 0.3333, 0.4519], ["Ga", 0.1667, 0.6667, 0.4121], ["Ga", 0.3333, 1.0, 0.4121], ["Ga", 0.1667, 0.1667, 0.4121], ["Ga", 0.3333, 0.5, 0.4121], ["Ga", 0.5, 0.8333, 0.4121], ["Ga", 0.5, 0.3333, 0.4121], ["Ga", 0.6667, 0.6667, 0.4121], ["Ga", 0.8333, 1.0, 0.4121], ["Ga", 0.6667, 0.1667, 0.4121], ["Ga", 0.8333, 0.5, 0.4121], ["Ga", 0.0, 0.8333, 0.4121], ["Ga", 1.0, 0.3333, 0.4121], ["N", 0.0, 0.5, 0.3991], ["N", 0.1667, 0.8333, 0.3991], ["N", 0.0, 0.0, 0.3991], ["N", 0.1667, 0.3333, 0.3991], ["N", 0.3333, 0.6667, 0.3991], ["N", 0.3333, 0.1667, 0.3991], ["N", 0.5, 0.5, 0.3991], ["N", 0.6667, 0.8333, 0.3991], ["N", 0.5, 0.0, 0.3991], ["N", 0.6667, 0.3333, 0.3991], ["N", 0.8333, 0.6667, 0.3991], ["N", 0.8333, 0.1667, 0.3991], ["Ga", 0.0, 0.5, 0.3593], ["Ga", 0.1667, 0.8333, 0.3593], ["Ga", 0.0, 0.0, 0.3593], ["Ga", 0.1667, 0.3333, 0.3593], ["Ga", 0.3333, 0.6667, 0.3593], ["Ga", 0.3333, 0.1667, 0.3593], ["Ga", 0.5, 0.5, 0.3593], ["Ga", 0.6667, 0.8333, 0.3593], ["Ga", 0.5, 0.0, 0.3593], ["Ga", 0.6667, 0.3333, 0.3593], ["Ga", 0.8333, 0.6667, 0.3593], ["Ga", 0.8333, 0.1667, 0.3593], ["N", 0.1667, 0.6667, 0.3463], ["N", 0.3333, 1.0, 0.3463], ["N", 0.1667, 0.1667, 0.3463], ["N", 0.3333, 0.5, 0.3463], ["N", 0.5, 0.8333, 0.3463], ["N", 0.5, 0.3333, 0.3463], ["N", 0.6667, 0.6667, 0.3463], ["N", 0.8333, 1.0, 0.3463], ["N", 0.6667, 0.1667, 0.3463], ["N", 0.8333, 0.5, 0.3463], ["N", 0.0, 0.8333, 0.3463], ["N", 1.0, 0.3333, 0.3463], ["H", 0.3333, 1.0, 0.3255], ["H", 0.1667, 0.1667, 0.3255], ["H", 0.3333, 0.5, 0.3255], ["H", 0.5, 0.8333, 0.3255], ["H", 0.6667, 0.6667, 0.3255], ["H", 0.6667, 0.1667, 0.3255], ["H", 0.8333, 0.5, 0.3255], ["H", 0.0, 0.8333, 0.3255], ["H", 1.0, 0.3333, 0.3255], ["Ga", 0.0048, 0.5025, 0.998], ["Ga", 0.1696, 0.8315, 0.9996], ["Ga", 0.994, 0.9965, 0.9999], ["Ga", 0.1648, 0.3294, 0.9984], ["Ga", 0.3394, 0.6675, 0.9975], ["Ga", 0.333, 0.1627, 0.0002], ["Ga", 0.5, 0.4958, 0.007], ["Ga", 0.6711, 0.8367, 0.9974], ["Ga", 0.5041, 0.0031, 0.9999], ["Ga", 0.6663, 0.3388, 0.9994], ["Ga", 0.835, 0.6644, 0.0084], ["Ga", 0.8296, 0.1678, 0.9986], ["N", 0.1715, 0.6661, 0.0123], ["N", 0.3341, 0.998, 0.0138], ["N", 0.1649, 0.1624, 0.0123], ["N", 0.333, 0.4977, 0.0127], ["N", 0.5048, 0.8343, 0.0118], ["N", 0.4955, 0.3284, 0.0145], ["N", 0.6669, 0.6666, 0.0132], ["N", 0.8314, 0.0014, 0.0132], ["N", 0.6657, 0.1725, 0.013], ["N", 0.8381, 0.4993, 0.0139], ["N", 0.0025, 0.8322, 0.0135], ["N", 0.0008, 0.3344, 0.0119], ["Ga", 0.1673, 0.6664, 0.052], ["Ga", 0.3339, 0.9997, 0.0529], ["Ga", 0.1668, 0.1666, 0.0522], ["Ga", 0.3307, 0.4997, 0.053], ["Ga", 0.5004, 0.8335, 0.0518], ["Ga", 0.4993, 0.3305, 0.054], ["Ga", 0.6662, 0.6687, 0.0543], ["Ga", 0.833, 0.0008, 0.0524], ["Ga", 0.6667, 0.1668, 0.0525], ["Ga", 0.8344, 0.4972, 0.0537], ["Ga", 0.0034, 0.836, 0.0537], ["Ga", 0.9997, 0.3331, 0.0518], ["N", 0.0, 0.5, 0.0658], ["N", 0.1667, 0.8333, 0.0658], ["N", 0.0, 0.0, 0.0658], ["N", 0.1667, 0.3333, 0.0658], ["N", 0.3333, 0.6667, 0.0658], ["N", 0.3333, 0.1667, 0.0658], ["N", 0.5, 0.5, 0.0658], ["N", 0.6667, 0.8333, 0.0658], ["N", 0.5, 0.0, 0.0658], ["N", 0.6667, 0.3333, 0.0658], ["N", 0.8333, 0.6667, 0.0658], ["N", 0.8333, 0.1667, 0.0658], ["Ga", 0.0, 0.5, 0.1056], ["Ga", 0.1667, 0.8333, 0.1056], ["Ga", 0.0, 0.0, 0.1056], ["Ga", 0.1667, 0.3333, 0.1056], ["Ga", 0.3333, 0.6667, 0.1056], ["Ga", 0.3333, 0.1667, 0.1056], ["Ga", 0.5, 0.5, 0.1056], ["Ga", 0.6667, 0.8333, 0.1056], ["Ga", 0.5, 0.0, 0.1056], ["Ga", 0.6667, 0.3333, 0.1056], ["Ga", 0.8333, 0.6667, 0.1056], ["Ga", 0.8333, 0.1667, 0.1056], ["N", 0.1667, 0.6667, 0.1186], ["N", 0.3333, 1.0, 0.1186], ["N", 0.1667, 0.1667, 0.1186], ["N", 0.3333, 0.5, 0.1186], ["N", 0.5, 0.8333, 0.1186], ["N", 0.5, 0.3333, 0.1186], ["N", 0.6667, 0.6667, 0.1186], ["N", 0.8333, 1.0, 0.1186], ["N", 0.6667, 0.1667, 0.1186], ["N", 0.8333, 0.5, 0.1186], ["N", 0.0, 0.8333, 0.1186], ["N", 1.0, 0.3333, 0.1186], ["Ga", 0.1667, 0.6667, 0.1584], ["Ga", 0.3333, 1.0, 0.1584], ["Ga", 0.1667, 0.1667, 0.1584], ["Ga", 0.3333, 0.5, 0.1584], ["Ga", 0.5, 0.8333, 0.1584], ["Ga", 0.5, 0.3333, 0.1584], ["Ga", 0.6667, 0.6667, 0.1584], ["Ga", 0.8333, 1.0, 0.1584], ["Ga", 0.6667, 0.1667, 0.1584], ["Ga", 0.8333, 0.5, 0.1584], ["Ga", 0.0, 0.8333, 0.1584], ["Ga", 1.0, 0.3333, 0.1584], ["N", 0.0, 0.5, 0.1715], ["N", 0.1667, 0.8333, 0.1715], ["N", 0.0, 0.0, 0.1715], ["N", 0.1667, 0.3333, 0.1715], ["N", 0.3333, 0.6667, 0.1715], ["N", 0.3333, 0.1667, 0.1715], ["N", 0.5, 0.5, 0.1715], ["N", 0.6667, 0.8333, 0.1715], ["N", 0.5, 0.0, 0.1715], ["N", 0.6667, 0.3333, 0.1715], ["N", 0.8333, 0.6667, 0.1715], ["N", 0.8333, 0.1667, 0.1715], ["Ga", 0.0, 0.5, 0.2113], ["Ga", 0.1667, 0.8333, 0.2113], ["Ga", 0.0, 0.0, 0.2113], ["Ga", 0.1667, 0.3333, 0.2113], ["Ga", 0.3333, 0.6667, 0.2113], ["Ga", 0.3333, 0.1667, 0.2113], ["Ga", 0.5, 0.5, 0.2113], ["Ga", 0.6667, 0.8333, 0.2113], ["Ga", 0.5, 0.0, 0.2113], ["Ga", 0.6667, 0.3333, 0.2113], ["Ga", 0.8333, 0.6667, 0.2113], ["Ga", 0.8333, 0.1667, 0.2113], ["N", 0.1667, 0.6667, 0.2243], ["N", 0.3333, 1.0, 0.2243], ["N", 0.1667, 0.1667, 0.2243], ["N", 0.3333, 0.5, 0.2243], ["N", 0.5, 0.8333, 0.2243], ["N", 0.5, 0.3333, 0.2243], ["N", 0.6667, 0.6667, 0.2243], ["N", 0.8333, 1.0, 0.2243], ["N", 0.6667, 0.1667, 0.2243], ["N", 0.8333, 0.5, 0.2243], ["N", 0.0, 0.8333, 0.2243], ["N", 1.0, 0.3333, 0.2243], ["H", 0.3333, 1.0, 0.245], ["H", 0.1667, 0.1667, 0.245], ["H", 0.3333, 0.5, 0.245], ["H", 0.5, 0.8333, 0.245], ["H", 0.6667, 0.6667, 0.245], ["H", 0.6667, 0.1667, 0.245], ["H", 0.8333, 0.5, 0.245], ["H", 0.0, 0.8333, 0.245], ["H", 1.0, 0.3333, 0.245], ["Ca", 0.863, 0.9263, 0.8931], ["Be", 0.2835, 0.6854, 0.7743], ["O", 0.6509, 0.839, 0.8766], ["Ca", 0.5029, 0.3115, 0.6352], ["O", 0.9179, 0.3282, 0.7767], ["O", 0.9922, 0.9981, 0.6084], ["Be", 0.9531, 0.9544, 0.6793], ["Ca", 0.763, 0.0203, 0.7131], ["O", 0.199, 0.0077, 0.765], ["O", 0.3501, 0.649, 0.9612], ["O", 0.3478, 0.3844, 0.7831], ["O", 0.4186, 0.1799, 0.7168], ["O", 0.8073, 0.8256, 0.6692], ["Ca", 0.8117, 0.0105, 0.7957], ["Ca", 0.5675, 0.236, 0.9339], ["Ca", 0.4764, 0.6169, 0.8662], ["Be", 0.4126, 0.301, 0.7008], ["Ca", 0.1543, 0.1259, 0.9417], ["O", 0.0024, 0.5232, 0.9608], ["O", 0.3346, 0.3786, 0.86], ["O", 0.6704, 0.3092, 0.6077], ["Be", 0.3397, 0.9951, 0.9608], ["Ca", 0.1054, 0.2536, 0.6973], ["O", 0.509, 0.1333, 0.7921], ["O", 0.2588, 0.2608, 0.9074], ["O", 0.6596, 0.9534, 0.6704], ["O", 0.6428, 0.7719, 0.727], ["O", 0.9335, 0.2534, 0.7258], ["O", 0.0371, 0.4604, 0.8616], ["Ca", 0.7828, 0.2551, 0.8837], ["O", 0.9678, 0.0147, 0.7077], ["O", 0.4866, 0.0104, 0.9623], ["Ca", 0.8262, 0.0112, 0.6348], ["O", 0.6579, 0.9563, 0.8298], ["Be", 0.1692, 0.5565, 0.8804], ["O", 0.7633, 0.3849, 0.8507], ["Be", 0.6631, 0.1661, 0.6089], ["O", 0.6532, 0.8346, 0.6089], ["O", 0.004, 0.1875, 0.6579], ["O", 0.1656, 0.3166, 0.9615], ["Ca", 0.0303, 0.4884, 0.7196], ["O", 0.8756, 0.9168, 0.8448], ["Ca", 0.0421, 0.8402, 0.6263], ["O", 0.0297, 0.5277, 0.6059], ["Ca", 0.8321, 0.5628, 0.942], ["O", 0.1758, 0.5569, 0.7552], ["O", 0.676, 0.4901, 0.6564], ["Ca", 0.1041, 0.2853, 0.8772], ["Be", 0.6574, 0.8157, 0.6737], ["O", 0.8508, 0.7704, 0.9247], ["Ca", 0.3437, 0.4951, 0.6463], ["O", 0.0572, 0.6627, 0.6508], ["O", 0.3021, 0.6933, 0.8719], ["O", 0.0787, 0.9227, 0.8145], ["Ca", 0.8523, 0.7277, 0.8158], ["O", 0.6806, 0.4372, 0.774], ["Ca", 0.6535, 0.9899, 0.937], ["Be", 0.9497, 0.236, 0.7567], ["Be", 0.2895, 0.2411, 0.845], ["Be", 0.3757, 0.3633, 0.8894], ["O", 0.2076, 0.7836, 0.7829], ["O", 0.0803, 0.9593, 0.6652], ["Be", 0.4143, 0.0867, 0.8191], ["O", 0.6564, 0.4046, 0.9663], ["O", 0.3383, 0.2734, 0.6716], ["Ca", 0.2092, 0.1543, 0.7956], ["Ca", 0.2036, 0.7289, 0.8308], ["O", 0.6869, 0.0113, 0.7591], ["Ca", 0.9839, 0.3226, 0.9383], ["Be", 0.154, 0.663, 0.6221], ["Ca", 0.39, 0.6016, 0.7248], ["Ca", 0.9774, 0.5699, 0.7783], ["O", 0.8471, 0.669, 0.6073], ["Be", 0.1155, 0.8673, 0.7847], ["O", 0.4622, 0.4384, 0.7177], ["Ca", 0.1649, 0.1543, 0.6355], ["Ca", 0.9982, 0.9631, 0.7486], ["Be", 0.7234, 0.8986, 0.8489], ["Ca", 0.6115, 0.3709, 0.8178], ["Ca", 0.4559, 0.3099, 0.7548], ["Ca", 0.6578, 0.5842, 0.6935], ["Ca", 0.2584, 0.7186, 0.6732], ["O", 0.8037, 0.1675, 0.9624], ["O", 0.2026, 0.8546, 0.9625], ["O", 0.9648, 0.5969, 0.8236], ["O", 0.4873, 0.4803, 0.6109], ["Ca", 0.8444, 0.5022, 0.6315], ["O", 0.3147, 0.637, 0.8047], ["Ca", 0.4936, 0.9153, 0.7982], ["O", 0.4365, 0.7764, 0.7585], ["O", 0.5167, 0.028, 0.6057], ["Ca", 0.3428, 0.478, 0.9342], ["O", 0.5291, 0.6742, 0.6663], ["Be", 0.6128, 0.8318, 0.7554], ["O", 0.0173, 0.1558, 0.7718], ["Ca", 0.701, 0.5149, 0.8786], ["Ca", 0.4944, 0.9264, 0.8687], ["O", 0.126, 0.1521, 0.8414], ["Ca", 0.9952, 0.7431, 0.6888], ["O", 0.383, 0.9522, 0.8333], ["Ca", 0.3189, 0.9233, 0.7446], ["O", 0.6306, 0.5803, 0.8362], ["O", 0.3844, 0.2021, 0.8296], ["O", 0.2166, 0.8267, 0.6054], ["O", 0.6955, 0.8267, 0.961], ["Ca", 0.6968, 0.2323, 0.7642], ["O", 0.5066, 0.4906, 0.9006], ["Ca", 0.0161, 0.347, 0.6297], ["Be", 0.9228, 0.4776, 0.8444], ["O", 0.9149, 0.1489, 0.9033], ["Ca", 0.4953, 0.8537, 0.6352], ["O", 0.9724, 0.9595, 0.9638], ["O", 0.204, 0.5027, 0.6923], ["O", 0.8513, 0.5879, 0.7174], ["O", 0.2062, 0.8217, 0.7066], ["O", 0.3422, 0.1385, 0.9626], ["Ca", 0.2002, 0.6772, 0.9381], ["Be", 0.837, 0.8458, 0.9499], ["Be", 0.0329, 0.9951, 0.8352], ["Ca", 0.1594, 0.4122, 0.7889], ["Ca", 0.6716, 0.6628, 0.6306], ["O", 0.2829, 0.6471, 0.6308], ["O", 0.5843, 0.0841, 0.9034], ["O", 0.3251, 0.1155, 0.61], ["O", 0.7596, 0.4058, 0.9105], ["O", 0.1682, 0.4914, 0.909], ["Be", 0.3516, 0.9846, 0.6192], ["O", 0.8083, 0.1734, 0.6081], ["O", 0.3624, 0.95, 0.6496], ["Ca", 0.7466, 0.6414, 0.7516], ["Ca", 0.497, 0.5975, 0.8004], ["Ca", 0.2953, 0.0321, 0.6831], ["O", 0.1823, 0.3349, 0.6101], ["O", 0.9532, 0.7634, 0.7727], ["O", 0.6861, 0.7824, 0.7811]]}, "structure_after_r2scan": {"lattice_angstrom": [[9.567, 5.524, 0.0], [-9.567, 5.524, 0.0], [0.0, 0.0, 49.177]], "sites_fractional": [["Ga", 0.0019, 0.5041, 0.5696], ["Ga", 0.1731, 0.8334, 0.5699], ["Ga", 0.9994, 0.0021, 0.5726], ["Ga", 0.1713, 0.3325, 0.5727], ["Ga", 0.3326, 0.6656, 0.5647], ["Ga", 0.3301, 0.1602, 0.5729], ["Ga", 0.4996, 0.4977, 0.5734], ["Ga", 0.6662, 0.835, 0.5729], ["Ga", 0.4993, 0.002, 0.5686], ["Ga", 0.6663, 0.3354, 0.57], ["Ga", 0.8364, 0.6704, 0.5711], ["Ga", 0.833, 0.1667, 0.57], ["N", 0.1681, 0.6668, 0.5557], ["N", 0.3342, 0.0009, 0.5564], ["N", 0.1681, 0.1665, 0.5584], ["N", 0.3353, 0.4997, 0.558], ["N", 0.4997, 0.834, 0.5575], ["N", 0.4964, 0.3306, 0.5587], ["N", 0.6654, 0.6669, 0.5589], ["N", 0.8322, 0.9996, 0.558], ["N", 0.668, 0.1687, 0.5565], ["N", 0.8331, 0.5013, 0.5574], ["N", 0.0052, 0.8368, 0.5583], ["N", 0.0031, 0.3343, 0.5586], ["Ga", 0.1658, 0.667, 0.5165], ["Ga", 0.3331, 0.0009, 0.5175], ["Ga", 0.1669, 0.1661, 0.5188], ["Ga", 0.3337, 0.498, 0.5177], ["Ga", 0.5017, 0.8347, 0.5173], ["Ga", 0.4988, 0.3325, 0.5187], ["Ga", 0.6662, 0.6665, 0.5189], ["Ga", 0.8336, 0.9997, 0.5184], ["Ga", 0.6674, 0.1676, 0.5173], ["Ga", 0.8328, 0.5004, 0.5179], ["Ga", 0.0005, 0.8344, 0.5185], ["Ga", 0.0008, 0.3331, 0.5185], ["N", 0.0, 0.5, 0.5047], ["N", 0.1667, 0.8333, 0.5047], ["N", 0.0, 0.0, 0.5047], ["N", 0.1667, 0.3333, 0.5047], ["N", 0.3333, 0.6667, 0.5047], ["N", 0.3333, 0.1667, 0.5047], ["N", 0.5, 0.5, 0.5047], ["N", 0.6667, 0.8333, 0.5047], ["N", 0.5, 0.0, 0.5047], ["N", 0.6667, 0.3333, 0.5047], ["N", 0.8333, 0.6667, 0.5047], ["N", 0.8333, 0.1667, 0.5047], ["Ga", 0.0, 0.5, 0.4649], ["Ga", 0.1667, 0.8333, 0.4649], ["Ga", 0.0, 0.0, 0.4649], ["Ga", 0.1667, 0.3333, 0.4649], ["Ga", 0.3333, 0.6667, 0.4649], ["Ga", 0.3333, 0.1667, 0.4649], ["Ga", 0.5, 0.5, 0.4649], ["Ga", 0.6667, 0.8333, 0.4649], ["Ga", 0.5, 0.0, 0.4649], ["Ga", 0.6667, 0.3333, 0.4649], ["Ga", 0.8333, 0.6667, 0.4649], ["Ga", 0.8333, 0.1667, 0.4649], ["N", 0.1667, 0.6667, 0.4519], ["N", 0.3333, 1.0, 0.4519], ["N", 0.1667, 0.1667, 0.4519], ["N", 0.3333, 0.5, 0.4519], ["N", 0.5, 0.8333, 0.4519], ["N", 0.5, 0.3333, 0.4519], ["N", 0.6667, 0.6667, 0.4519], ["N", 0.8333, 1.0, 0.4519], ["N", 0.6667, 0.1667, 0.4519], ["N", 0.8333, 0.5, 0.4519], ["N", 0.0, 0.8333, 0.4519], ["N", 1.0, 0.3333, 0.4519], ["Ga", 0.1667, 0.6667, 0.4121], ["Ga", 0.3333, 1.0, 0.4121], ["Ga", 0.1667, 0.1667, 0.4121], ["Ga", 0.3333, 0.5, 0.4121], ["Ga", 0.5, 0.8333, 0.4121], ["Ga", 0.5, 0.3333, 0.4121], ["Ga", 0.6667, 0.6667, 0.4121], ["Ga", 0.8333, 1.0, 0.4121], ["Ga", 0.6667, 0.1667, 0.4121], ["Ga", 0.8333, 0.5, 0.4121], ["Ga", 0.0, 0.8333, 0.4121], ["Ga", 1.0, 0.3333, 0.4121], ["N", 0.0, 0.5, 0.3991], ["N", 0.1667, 0.8333, 0.3991], ["N", 0.0, 0.0, 0.3991], ["N", 0.1667, 0.3333, 0.3991], ["N", 0.3333, 0.6667, 0.3991], ["N", 0.3333, 0.1667, 0.3991], ["N", 0.5, 0.5, 0.3991], ["N", 0.6667, 0.8333, 0.3991], ["N", 0.5, 0.0, 0.3991], ["N", 0.6667, 0.3333, 0.3991], ["N", 0.8333, 0.6667, 0.3991], ["N", 0.8333, 0.1667, 0.3991], ["Ga", 0.0, 0.5, 0.3593], ["Ga", 0.1667, 0.8333, 0.3593], ["Ga", 0.0, 0.0, 0.3593], ["Ga", 0.1667, 0.3333, 0.3593], ["Ga", 0.3333, 0.6667, 0.3593], ["Ga", 0.3333, 0.1667, 0.3593], ["Ga", 0.5, 0.5, 0.3593], ["Ga", 0.6667, 0.8333, 0.3593], ["Ga", 0.5, 0.0, 0.3593], ["Ga", 0.6667, 0.3333, 0.3593], ["Ga", 0.8333, 0.6667, 0.3593], ["Ga", 0.8333, 0.1667, 0.3593], ["N", 0.1667, 0.6667, 0.3463], ["N", 0.3333, 1.0, 0.3463], ["N", 0.1667, 0.1667, 0.3463], ["N", 0.3333, 0.5, 0.3463], ["N", 0.5, 0.8333, 0.3463], ["N", 0.5, 0.3333, 0.3463], ["N", 0.6667, 0.6667, 0.3463], ["N", 0.8333, 1.0, 0.3463], ["N", 0.6667, 0.1667, 0.3463], ["N", 0.8333, 0.5, 0.3463], ["N", 0.0, 0.8333, 0.3463], ["N", 1.0, 0.3333, 0.3463], ["H", 0.3333, 1.0, 0.3255], ["H", 0.1667, 0.1667, 0.3255], ["H", 0.3333, 0.5, 0.3255], ["H", 0.5, 0.8333, 0.3255], ["H", 0.6667, 0.6667, 0.3255], ["H", 0.6667, 0.1667, 0.3255], ["H", 0.8333, 0.5, 0.3255], ["H", 0.0, 0.8333, 0.3255], ["H", 1.0, 0.3333, 0.3255], ["Ga", 0.0033, 0.5047, 0.9976], ["Ga", 0.1686, 0.8313, 0.9993], ["Ga", 0.9902, 0.9947, 0.9994], ["Ga", 0.1643, 0.3303, 0.9982], ["Ga", 0.3377, 0.666, 0.9967], ["Ga", 0.3289, 0.1624, 0.0007], ["Ga", 0.5093, 0.4931, 0.002], ["Ga", 0.6682, 0.8393, 0.997], ["Ga", 0.502, 0.0045, 0.9999], ["Ga", 0.6614, 0.342, 0.0004], ["Ga", 0.8337, 0.6662, 0.0083], ["Ga", 0.828, 0.1702, 0.9986], ["N", 0.1707, 0.6664, 0.0121], ["N", 0.3317, 0.998, 0.0137], ["N", 0.1607, 0.1613, 0.0121], ["N", 0.3388, 0.4973, 0.011], ["N", 0.5016, 0.8348, 0.0115], ["N", 0.4905, 0.3246, 0.0155], ["N", 0.6664, 0.6693, 0.0127], ["N", 0.8298, 0.0029, 0.0129], ["N", 0.6639, 0.1745, 0.013], ["N", 0.8359, 0.4998, 0.0139], ["N", 0.0024, 0.8331, 0.0134], ["N", 0.0006, 0.3368, 0.0117], ["Ga", 0.1675, 0.6664, 0.0518], ["Ga", 0.3337, 0.9999, 0.0528], ["Ga", 0.166, 0.1665, 0.0521], ["Ga", 0.3331, 0.4996, 0.0517], ["Ga", 0.4998, 0.8334, 0.0516], ["Ga", 0.4984, 0.3314, 0.0541], ["Ga", 0.6645, 0.6679, 0.0536], ["Ga", 0.8326, 0.0009, 0.0522], ["Ga", 0.6663, 0.1673, 0.0524], ["Ga", 0.8344, 0.4974, 0.0537], ["Ga", 0.0035, 0.8362, 0.0535], ["Ga", 0.9999, 0.3337, 0.0516], ["N", 0.0, 0.5, 0.0658], ["N", 0.1667, 0.8333, 0.0658], ["N", 0.0, 0.0, 0.0658], ["N", 0.1667, 0.3333, 0.0658], ["N", 0.3333, 0.6667, 0.0658], ["N", 0.3333, 0.1667, 0.0658], ["N", 0.5, 0.5, 0.0658], ["N", 0.6667, 0.8333, 0.0658], ["N", 0.5, 0.0, 0.0658], ["N", 0.6667, 0.3333, 0.0658], ["N", 0.8333, 0.6667, 0.0658], ["N", 0.8333, 0.1667, 0.0658], ["Ga", 0.0, 0.5, 0.1056], ["Ga", 0.1667, 0.8333, 0.1056], ["Ga", 0.0, 0.0, 0.1056], ["Ga", 0.1667, 0.3333, 0.1056], ["Ga", 0.3333, 0.6667, 0.1056], ["Ga", 0.3333, 0.1667, 0.1056], ["Ga", 0.5, 0.5, 0.1056], ["Ga", 0.6667, 0.8333, 0.1056], ["Ga", 0.5, 0.0, 0.1056], ["Ga", 0.6667, 0.3333, 0.1056], ["Ga", 0.8333, 0.6667, 0.1056], ["Ga", 0.8333, 0.1667, 0.1056], ["N", 0.1667, 0.6667, 0.1186], ["N", 0.3333, 1.0, 0.1186], ["N", 0.1667, 0.1667, 0.1186], ["N", 0.3333, 0.5, 0.1186], ["N", 0.5, 0.8333, 0.1186], ["N", 0.5, 0.3333, 0.1186], ["N", 0.6667, 0.6667, 0.1186], ["N", 0.8333, 1.0, 0.1186], ["N", 0.6667, 0.1667, 0.1186], ["N", 0.8333, 0.5, 0.1186], ["N", 0.0, 0.8333, 0.1186], ["N", 1.0, 0.3333, 0.1186], ["Ga", 0.1667, 0.6667, 0.1584], ["Ga", 0.3333, 1.0, 0.1584], ["Ga", 0.1667, 0.1667, 0.1584], ["Ga", 0.3333, 0.5, 0.1584], ["Ga", 0.5, 0.8333, 0.1584], ["Ga", 0.5, 0.3333, 0.1584], ["Ga", 0.6667, 0.6667, 0.1584], ["Ga", 0.8333, 1.0, 0.1584], ["Ga", 0.6667, 0.1667, 0.1584], ["Ga", 0.8333, 0.5, 0.1584], ["Ga", 0.0, 0.8333, 0.1584], ["Ga", 1.0, 0.3333, 0.1584], ["N", 0.0, 0.5, 0.1715], ["N", 0.1667, 0.8333, 0.1715], ["N", 0.0, 0.0, 0.1715], ["N", 0.1667, 0.3333, 0.1715], ["N", 0.3333, 0.6667, 0.1715], ["N", 0.3333, 0.1667, 0.1715], ["N", 0.5, 0.5, 0.1715], ["N", 0.6667, 0.8333, 0.1715], ["N", 0.5, 0.0, 0.1715], ["N", 0.6667, 0.3333, 0.1715], ["N", 0.8333, 0.6667, 0.1715], ["N", 0.8333, 0.1667, 0.1715], ["Ga", 0.0, 0.5, 0.2113], ["Ga", 0.1667, 0.8333, 0.2113], ["Ga", 0.0, 0.0, 0.2113], ["Ga", 0.1667, 0.3333, 0.2113], ["Ga", 0.3333, 0.6667, 0.2113], ["Ga", 0.3333, 0.1667, 0.2113], ["Ga", 0.5, 0.5, 0.2113], ["Ga", 0.6667, 0.8333, 0.2113], ["Ga", 0.5, 0.0, 0.2113], ["Ga", 0.6667, 0.3333, 0.2113], ["Ga", 0.8333, 0.6667, 0.2113], ["Ga", 0.8333, 0.1667, 0.2113], ["N", 0.1667, 0.6667, 0.2243], ["N", 0.3333, 1.0, 0.2243], ["N", 0.1667, 0.1667, 0.2243], ["N", 0.3333, 0.5, 0.2243], ["N", 0.5, 0.8333, 0.2243], ["N", 0.5, 0.3333, 0.2243], ["N", 0.6667, 0.6667, 0.2243], ["N", 0.8333, 1.0, 0.2243], ["N", 0.6667, 0.1667, 0.2243], ["N", 0.8333, 0.5, 0.2243], ["N", 0.0, 0.8333, 0.2243], ["N", 1.0, 0.3333, 0.2243], ["H", 0.3333, 1.0, 0.245], ["H", 0.1667, 0.1667, 0.245], ["H", 0.3333, 0.5, 0.245], ["H", 0.5, 0.8333, 0.245], ["H", 0.6667, 0.6667, 0.245], ["H", 0.6667, 0.1667, 0.245], ["H", 0.8333, 0.5, 0.245], ["H", 0.0, 0.8333, 0.245], ["H", 1.0, 0.3333, 0.245], ["Ca", 0.8314, 0.9338, 0.8924], ["Be", 0.2312, 0.6754, 0.7814], ["O", 0.6139, 0.8497, 0.8787], ["Ca", 0.5001, 0.3101, 0.6366], ["O", 0.8572, 0.2946, 0.7853], ["O", 0.9897, 0.0052, 0.6096], ["Be", 0.928, 0.9525, 0.6826], ["Ca", 0.7086, 0.0093, 0.7159], ["O", 0.1256, 0.9839, 0.762], ["O", 0.3361, 0.6488, 0.9601], ["O", 0.3069, 0.4052, 0.7785], ["O", 0.3919, 0.1722, 0.7207], ["O", 0.7913, 0.8236, 0.67], ["Ca", 0.7715, 0.0358, 0.799], ["Ca", 0.5455, 0.2511, 0.9349], ["Ca", 0.4403, 0.6246, 0.8666], ["Be", 0.3951, 0.2964, 0.7035], ["Ca", 0.1436, 0.1221, 0.9409], ["O", 0.9941, 0.5298, 0.9607], ["O", 0.2969, 0.3872, 0.8587], ["O", 0.6689, 0.3127, 0.6079], ["Be", 0.3358, 0.0009, 0.9611], ["Ca", 0.0422, 0.2556, 0.7015], ["O", 0.4361, 0.1189, 0.7866], ["O", 0.2266, 0.2536, 0.9052], ["O", 0.6464, 0.9554, 0.6706], ["O", 0.626, 0.7792, 0.7319], ["O", 0.868, 0.2593, 0.7309], ["O", 0.993, 0.4649, 0.8656], ["Ca", 0.7562, 0.2721, 0.8857], ["O", 0.9211, 0.0198, 0.709], ["O", 0.4836, 0.0204, 0.9627], ["Ca", 0.8205, 0.0184, 0.6362], ["O", 0.6031, 0.9561, 0.8315], ["Be", 0.1292, 0.5646, 0.883], ["O", 0.7233, 0.3989, 0.8546], ["Be", 0.6599, 0.1687, 0.6087], ["O", 0.6463, 0.8399, 0.6094], ["O", 0.9998, 0.2084, 0.6581], ["O", 0.1542, 0.3112, 0.9612], ["Ca", 0.9899, 0.5054, 0.7264], ["O", 0.8386, 0.9466, 0.845], ["Ca", 0.0428, 0.8502, 0.6284], ["O", 0.0248, 0.5371, 0.6059], ["Ca", 0.8255, 0.5788, 0.9438], ["O", 0.1118, 0.543, 0.765], ["O", 0.6713, 0.4963, 0.6568], ["Ca", 0.0705, 0.2922, 0.8771], ["Be", 0.6446, 0.8176, 0.673], ["O", 0.8267, 0.7721, 0.9226], ["Ca", 0.345, 0.4965, 0.643], ["O", 0.0492, 0.6682, 0.6518], ["O", 0.2459, 0.7184, 0.8787], ["O", 0.0339, 0.939, 0.8139], ["Ca", 0.8091, 0.7477, 0.8167], ["O", 0.6524, 0.4309, 0.7778], ["Ca", 0.6474, 0.0082, 0.9352], ["Be", 0.9044, 0.2367, 0.7603], ["Be", 0.2475, 0.261, 0.8398], ["Be", 0.3411, 0.362, 0.8872], ["O", 0.1818, 0.7963, 0.7862], ["O", 0.0611, 0.9647, 0.6689], ["Be", 0.3654, 0.0967, 0.8162], ["O", 0.634, 0.4347, 0.9704], ["O", 0.3436, 0.2746, 0.6724], ["Ca", 0.159, 0.1495, 0.7899], ["Ca", 0.1623, 0.7526, 0.8345], ["O", 0.6252, 0.9986, 0.7619], ["Ca", 0.9757, 0.3282, 0.939], ["Be", 0.1455, 0.6675, 0.6242], ["Ca", 0.3267, 0.5502, 0.7376], ["Ca", 0.9137, 0.5445, 0.7866], ["O", 0.8484, 0.679, 0.6079], ["Be", 0.0662, 0.8562, 0.7837], ["O", 0.4459, 0.4345, 0.7204], ["Ca", 0.1584, 0.1612, 0.639], ["Ca", 0.9135, 0.9354, 0.7505], ["Be", 0.6804, 0.9116, 0.8504], ["Ca", 0.5752, 0.3914, 0.8223], ["Ca", 0.4278, 0.3083, 0.7586], ["Ca", 0.6303, 0.5811, 0.6938], ["Ca", 0.2374, 0.6963, 0.6784], ["O", 0.7978, 0.1758, 0.9629], ["O", 0.1995, 0.86, 0.9621], ["O", 0.925, 0.6153, 0.8299], ["O", 0.4898, 0.4839, 0.6105], ["Ca", 0.8398, 0.508, 0.6322], ["O", 0.2584, 0.6302, 0.813], ["Ca", 0.4426, 0.9184, 0.799], ["O", 0.3999, 0.738, 0.7674], ["O", 0.5122, 0.0322, 0.6061], ["Ca", 0.323, 0.4758, 0.9337], ["O", 0.5175, 0.6774, 0.6647], ["Be", 0.581, 0.8268, 0.7599], ["O", 0.9702, 0.1485, 0.7704], ["Ca", 0.6806, 0.5423, 0.8829], ["Ca", 0.4546, 0.9438, 0.8703], ["O", 0.0842, 0.1847, 0.8345], ["Ca", 0.9761, 0.7423, 0.6896], ["O", 0.3479, 0.9781, 0.8347], ["Ca", 0.2836, 0.9423, 0.747], ["O", 0.5923, 0.5964, 0.8382], ["O", 0.3402, 0.2194, 0.8242], ["O", 0.2137, 0.8305, 0.6064], ["O", 0.6859, 0.8389, 0.9602], ["Ca", 0.6536, 0.2227, 0.7637], ["O", 0.4711, 0.4891, 0.8994], ["Ca", 0.0152, 0.3547, 0.6273], ["Be", 0.8836, 0.4928, 0.8493], ["O", 0.8799, 0.1535, 0.904], ["Ca", 0.4786, 0.8541, 0.6366], ["O", 0.9623, 0.9515, 0.9632], ["O", 0.1619, 0.4981, 0.7031], ["O", 0.8228, 0.5946, 0.7185], ["O", 0.1871, 0.8177, 0.7081], ["O", 0.3344, 0.1432, 0.9625], ["Ca", 0.1964, 0.6881, 0.9355], ["Be", 0.8221, 0.8492, 0.9487], ["Be", 0.9921, 0.0213, 0.8328], ["Ca", 0.1104, 0.4019, 0.798], ["Ca", 0.6704, 0.6696, 0.631], ["O", 0.2663, 0.6408, 0.6339], ["O", 0.558, 0.1019, 0.9048], ["O", 0.3179, 0.1203, 0.6101], ["O", 0.7349, 0.4215, 0.9137], ["O", 0.1499, 0.4892, 0.9085], ["Be", 0.3467, 0.9928, 0.6195], ["O", 0.8047, 0.1754, 0.6077], ["O", 0.3543, 0.9638, 0.65], ["Ca", 0.7064, 0.6266, 0.7533], ["Ca", 0.4536, 0.6184, 0.801], ["Ca", 0.2807, 0.0299, 0.6849], ["O", 0.1835, 0.3371, 0.6097], ["O", 0.9076, 0.7399, 0.7758], ["O", 0.671, 0.7968, 0.7849]]}, "definitions": "The barrier for holes is the channel's valence edge less the insulator's, and that for electrons is the insulator's conduction edge less the channel's. By our own rule, the glass's valence edge passes over one filled level for every 20 anions, which in oxides usually puts it 0.2 to 0.7 eV under the highest, and with nitrogen can put it further. Its conduction edge passes over up to as many empty levels that are spread over fewer than ten atoms.", "run_times": ["r²SCAN and HSE06 on the channel's crystal (4 atoms): 11 s on 16 vCPUs (Intel Xeon).", "melt, quench and vibrations of the glass with PET-MAD, 6 runs (120 atoms): 2,843 to 2,996 s each on 4 vCPUs (AMD EPYC).", "r²SCAN relaxation of the glass in the DFT code, 6 runs (120 atoms): 212 to 1,113 s each on 16 vCPUs (AMD EPYC, Intel Xeon).", "levels of the glass in the DFT code, once with HSE06 and twice with dielectric-dependent PBE0, 6 runs (120 atoms): 263 to 553 s each on 16 vCPUs (AMD EPYC, Intel Xeon).", "melt and quench of the insulator on the channel with PET-MAD, 10 runs (303 atoms): 1,235 to 3,299 s each on 16 vCPUs (AMD EPYC).", "r²SCAN relaxation of the stack in the DFT code, 10 runs (393 atoms): 587 to 1,064 s each on 16 vCPUs (AMD EPYC, Intel Xeon)."]}